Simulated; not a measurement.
{"material": "amorphous Si₄O₅N₂", "defect": "Te in place of Si", "method": "These results are calculated by density functional theory, in the hybrid HSE06 unless a key names another functional. The film is modelled by 6 periodic cells, with no surface, which were chosen from 32 for a low energy, a wide gap and few dangling bonds. First learned NEP potentials quenched them from the melt at about 4 K/ps and a chosen density, with springs against gas molecules, and the learned PET-MAD-S 1.6 annealed those. r²SCAN then aged each by keeping whichever of over 100 local disturbances lowered it, and r²SCAN+rVV10 relaxed it to zero stress. Plain r²SCAN then relaxed its atoms once more. Each site is a random Si atom of a cell. The film only relaxes about the defect, and isn't melted or annealed with it, so an impurity that was there during growth may be bonded otherwise. Our plane-wave PAW DFT code relaxed each charge at fixed volume and spin, first in r²SCAN (500 eV) from distorted starts and from the neighbouring charges' structures, and then in HSE06 (450 eV) from the best of those, at the k-point (¼, ¼, ¼), with Γ too for the band edges. Spin–orbit coupling and zero-point motion are left out. Charged cells have Kumagai and Oba's correction, and vertical levels that of Gake et al., both in our own code, with the film's dielectric constants from perturbation theory in r²SCAN, at Γ in one to three of its cells.", "known_error": "In our tests, mostly on vacancies, H and main-group guests in oxides and nitrides, a site's thermodynamic level in HSE06 moved by 0.05 eV in VASP at the same structures (root mean square), by 0.2 in a cell four times as large, and by 0.2 with 60% more starts, which moved a mean of six sites by 0.1. Most hardly moved, and a few by 1 eV or more. Those starts moved HSE06's vertical levels by 0.4 eV, and formation energies in both HSE06 and r²SCAN by 0.2, apart from two sites in Si₃N₄. Where we compared them, HSE06's gaps of such cells lay from about 1.5 eV under measured ones (SiO₂ and AlN) to about 1 over (Nb₂O₅), so whether a level near an edge is in a real film's gap isn't settled.", "check_against_measurements": "We found no measured level of an identified defect in an amorphous nitride. In HSE06, eleven vertical levels in amorphous oxides were 0.9 eV from measured absorption, photoemission and detrapping energies (root mean square), which misses our bar of 0.6, though an absorption also has the attraction that these leave out. The error in a change was 1.2 eV, against 2.1 for predicting none. HSE06's thermodynamic levels in two silicate glasses failed against redox potentials in melts: under 80% of pairs were in order, and changes were worse than predicting none. A melt compensates each charge and these cells don't, and the errors follow the defect's charge, by about 1 eV for each unit.", "warnings": ["Some of these results are doubtful; see the notes after them."], "definitions": "A level is the Fermi level at which two relaxed charges are equal in energy, whatever barrier lies between them. A vertical level keeps the atoms of its first charge, and has no attraction between electron and hole. Each method's edges are its own highest filled and lowest empty levels of the same cell with nothing added. They can be tail states, and they and the film's own traps can lie on the miscoordinated atoms that a fast quench leaves. U is the level at which a charge gains an electron less that at which it loses one. It is given only at sites where every carrier is on or beside the defect, and the spin on the Te changes in both steps with no bond between anions made or broken, so its mean needn't be the difference of the mean levels. A carrier counts as spread if under about half of it lies in a sphere of 15 atoms' volume. So small a cell can't hold a shallow, hydrogen-like state. A state with no unpaired electron is spin-restricted. Each method has its own state of each charge, which is the lowest that it found, except that one with a spread carrier has to be 0.7 eV lower to count, and one with a carrier trapped elsewhere 0.5 eV. Charges that weren't tried can be lower, as the film itself can trap further carriers. A bond is any contact within 0.45 Å of the covalent radii's sum that no third atom bridges at over 80°. Formation energies have the Fermi level at the method's own valence edge, and exchange atoms with trigonal Te and Si. They leave out what the glass itself gained, where undoing the defect shows a gain. If the Te held all the change, its formal valence would be the charge plus 4. An atom's spin or share is that in its Voronoi cell.", "charges_tried": ["+2", "+1", "0", "−1"], "site": "3 of 6", "place_angstrom": [1.88, 2.52, 4.67], "bonds_of_the_Si_that_was_there_in_r2scan": "O at 1.62, O at 1.62, N at 1.70, N at 1.74 Å", "the_host_cells_atoms_by_number_of_bonds_in_r2scan": {"N": {"2": 1, "3": 19}, "O": {"2": 49, "3": 1}, "Si": {"4": 40}}, "structure_before_relaxing_made_from_the_r2scan_host": {"lattice_angstrom": [[11.6, 0.267, -0.137], [0.267, 11.379, 0.111], [-0.137, 0.111, 11.269]], "positions_angstrom": {"N1": [10.66, 8.31, 9.76], "N2": [6.32, 10.65, 8.86], "N3": [9.03, 11.58, 1.66], "N4": [0.38, 2.73, 5.43], "N5": [5.75, 4.04, 0.46], "N6": [9.39, 2.13, 3.01], "N7": [0.46, 5.58, 5.05], "N8": [8.71, 9.1, 3.46], "N9": [8.63, 5.84, 7.69], "N10": [0.14, 0.65, 1.58], "N11": [6.67, 2.21, 2.33], "N12": [10.75, 4.31, 6.97], "N13": [6.75, 9.85, 6.01], "N14": [4.08, 11.04, 10.7], "N15": [3.14, 1.03, 8.37], "N16": [11.04, 7.17, 7.24], "N17": [11.23, 8.55, 4.75], "N18": [7.51, 11.49, 4.0], "N19": [1.23, 5.93, 2.29], "N20": [3.11, 2.29, 5.88], "O21": [8.53, 3.52, 9.01], "O22": [10.58, 6.41, 0.52], "O23": [11.06, 1.41, 7.45], "O24": [10.73, 4.4, 2.2], "O25": [3.9, 9.74, 8.29], "O26": [10.17, 6.84, 2.97], "O27": [8.75, 8.47, 7.62], "O28": [2.94, 11.08, 1.73], "O29": [3.9, 3.63, 8.17], "O30": [2.16, 3.85, 3.79], "O31": [10.66, 10.77, 3.22], "O32": [3.96, 5.94, 7.03], "O33": [4.07, 2.56, 1.99], "O34": [8.33, 3.08, 0.31], "O35": [1.47, 10.13, 3.6], "O36": [3.3, 7.2, 0.8], "O37": [1.34, 1.04, 10.48], "O38": [1.55, 10.59, 7.69], "O39": [4.62, 1.1, 4.02], "O40": [4.81, 9.13, 1.45], "O41": [5.85, 6.69, 0.59], "O42": [3.05, 4.59, 0.67], "O43": [1.83, 1.27, 3.64], "O44": [1.87, 7.54, 6.35], "O45": [5.56, 0.97, 6.52], "O46": [10.76, 10.06, 7.71], "O47": [6.25, 8.66, 4.02], "O48": [3.63, 11.07, 6.06], "O49": [3.56, 2.44, 10.71], "O50": [9.65, 4.41, 4.5], "O51": [1.16, 6.38, 10.83], "O52": [8.02, 4.45, 2.36], "O53": [11.61, 11.2, 5.51], "O54": [8.81, 10.16, 10.03], "O55": [7.75, 1.23, 9.98], "O56": [11.31, 10.87, 10.62], "O57": [6.25, 4.62, 7.84], "O58": [5.22, 0.18, 1.65], "O59": [1.4, 2.96, 7.97], "O60": [4.95, 8.57, 10.26], "O61": [7.26, 5.57, 10.06], "O62": [10.77, 5.58, 9.39], "O63": [6.6, 7.23, 6.44], "O64": [3.04, 6.22, 4.48], "O65": [4.67, 5.67, 9.63], "O66": [4.3, 8.2, 5.75], "O67": [10.1, 9.19, 1.02], "O68": [8.22, 11.56, 7.68], "O69": [10.29, 2.01, 10.48], "O70": [8.93, 7.15, 5.3], "Si71": [2.94, 1.07, 10.08], "Si72": [4.12, 3.39, 0.61], "Si73": [5.16, 1.51, 2.57], "Si74": [10.22, 0.91, 2.2], "Si75": [3.32, 6.95, 5.93], "Si76": [3.11, 10.95, 7.59], "Si77": [11.1, 5.98, 1.97], "Si78": [7.33, 9.91, 4.32], "Si79": [1.48, 0.11, 2.59], "Si80": [4.7, 5.01, 8.13], "Si81": [7.89, 1.13, 2.8], "Si82": [7.65, 4.85, 8.64], "Si83": [8.73, 2.47, 10.25], "Si84": [4.25, 1.02, 5.56], "Si85": [11.66, 11.25, 7.12], "Si86": [5.82, 5.58, 10.8], "Si87": [10.34, 5.67, 7.84], "Si88": [4.74, 7.85, 0.46], "Si89": [5.88, 8.44, 5.6], "Si90": [10.32, 8.54, 8.07], "Si91": [9.41, 10.02, 2.23], "Si92": [8.19, 7.19, 6.76], "Si93": [10.2, 9.68, 10.7], "Si94": [9.71, 7.88, 4.1], "Si95": [9.41, 3.85, 3.0], "Si96": [2.24, 5.98, 0.85], "Si97": [0.07, 2.6, 7.14], "Si98": [2.92, 2.53, 7.57], "Si99": [11.06, 4.46, 5.28], "Si100": [11.49, 0.99, 10.96], "Si101": [11.18, 6.78, 10.39], "Si102": [7.14, 3.5, 1.34], "Si103": [1.76, 5.41, 3.88], "Si104": [6.72, 11.09, 7.17], "Si105": [0.36, 7.08, 5.94], "Si106": [4.88, 10.02, 9.55], "Si107": [7.88, 11.23, 9.26], "Si108": [11.73, 10.12, 4.33], "Si109": [4.36, 10.63, 1.11], "Te110": [1.88, 2.52, 4.67]}}, "gap_in_hse06_ev": 5.06, "gap_in_r2scan_ev": 4.09, "levels": [{"charges": "+2/+1", "above_valence_edge_in_hse06_ev": -1.27, "below_conduction_edge_in_hse06_ev": 6.34, "above_valence_edge_in_r2scan_ev": -1.94, "notes_on_hse06": ["Here it lies below the valence edge, so charge +2 is at best metastable.", "Here a carrier lies mainly on the film's atoms beyond the defect's first neighbours at charge +1, in a trap that the film has anyway or that the defect made."]}, {"charges": "+1/0", "above_valence_edge_in_hse06_ev": 0.7, "below_conduction_edge_in_hse06_ev": 4.36, "above_valence_edge_in_r2scan_ev": 0.01, "notes_on_hse06": ["Here a carrier lies mainly on the film's atoms beyond the defect's first neighbours at charge +1, in a trap that the film has anyway or that the defect made."]}, {"charges": "0/−1", "above_valence_edge_in_hse06_ev": 3.19, "below_conduction_edge_in_hse06_ev": 1.87, "above_valence_edge_in_r2scan_ev": 2.54}], "vertical_levels": [{"from_charge": "+2", "to_charge": "+1", "above_valence_edge_in_hse06_ev": 1.05, "below_conduction_edge_in_hse06_ev": 4.01}, {"from_charge": "0", "to_charge": "+1", "above_valence_edge_in_hse06_ev": -0.64, "below_conduction_edge_in_hse06_ev": 5.7, "notes_on_hse06": ["Here it lies within the valence band."]}, {"from_charge": "0", "to_charge": "−1", "above_valence_edge_in_hse06_ev": 5.14, "below_conduction_edge_in_hse06_ev": -0.08, "notes_on_hse06": ["Here it lies within the conduction band."]}, {"from_charge": "−1", "to_charge": "0", "above_valence_edge_in_hse06_ev": 1.37, "below_conduction_edge_in_hse06_ev": 3.69}], "states_in_hse06": [{"charge": "+2", "unpaired_electrons": 0, "formation_energy_in_r2scan_ev": 9.05, "correction_included_in_hse06_ev": 1.67, "bonds_of_the_added_Te": "O at 1.81, O at 1.81, N at 1.88, N at 1.91 Å", "other_minima": [{"uncorrected_energy_over_this_in_hse06_ev": -0.34, "unpaired_electrons": 2, "carriers": "some trapped elsewhere in the film"}, {"uncorrected_energy_over_this_in_hse06_ev": -0.04, "unpaired_electrons": 2, "carriers": "some trapped elsewhere in the film"}], "unpaired_electrons_tried_in_either_method": [0, 2], "starts": {"HSE06": 3, "r²SCAN": 17}, "largest_force_ev_per_angstrom": 0.016, "relaxed_positions_of_atoms_that_moved_over_0.15_angstrom": {"N11": [6.65, 2.16, 2.16], "N18": [7.32, 11.48, 3.88], "N20": [3.36, 2.46, 6.08], "O28": [2.74, 10.75, 1.62], "O29": [3.86, 3.75, 8.35], "O30": [2.25, 3.97, 3.62], "O35": [1.41, 10.18, 3.75], "O38": [1.61, 10.78, 7.41], "O39": [4.64, 1.59, 4.16], "O43": [2.01, 1.23, 3.41], "O45": [5.83, 1.06, 6.59], "O46": [10.91, 10.02, 7.78], "O48": [3.82, 11.27, 6.1], "O53": [11.37, 11.22, 5.51], "O58": [4.86, 0.18, 1.96], "O65": [4.73, 5.81, 9.61], "O68": [8.34, 11.45, 7.75], "Si79": [1.4, -0.06, 2.51], "Si84": [4.54, 1.15, 5.68], "Si98": [2.93, 2.62, 7.8], "Si103": [1.75, 5.57, 3.84], "Te110": [2.06, 2.51, 4.68]}}, {"charge": "+1", "unpaired_electrons": 1, "carriers": "some trapped elsewhere in the film", "lowest_of_the_charges_tried_at_fermi_levels": "below 0.70 eV", "formation_energy_in_r2scan_ev": 7.11, "correction_included_in_hse06_ev": 0.53, "bonds_of_the_added_Te": "O at 1.87, N at 1.92, N at 2.03, O at 2.41 Å", "atoms_with_most_spin": [{"atom": "N18", "spin": 0.77, "from_the_added_atom_angstrom": 5.9, "bonds": "Si at 1.68, Si at 1.70 Å"}, {"atom": "N3", "spin": 0.14, "from_the_added_atom_angstrom": 6.0, "bonds": "Si at 1.67, Si at 1.70, Si at 1.96 Å"}], "other_minima": [{"uncorrected_energy_over_this_in_hse06_ev": 0.57, "unpaired_electrons": 1, "carriers": "on or beside the defect"}], "unpaired_electrons_tried_in_either_method": [1], "starts": {"HSE06": 3, "r²SCAN": 21}, "largest_force_ev_per_angstrom": 0.029, "relaxed_positions_of_atoms_that_moved_over_0.15_angstrom": {"N10": [-0.04, 0.2, 1.2], "N15": [3.27, 1.11, 8.48], "N18": [7.71, 11.43, 3.94], "N20": [3.37, 2.46, 6.05], "O23": [11.02, 1.3, 7.26], "O28": [2.95, 11.28, 1.87], "O29": [3.73, 3.81, 8.39], "O30": [2.25, 3.98, 3.69], "O35": [1.46, 9.8, 3.34], "O38": [1.63, 10.71, 7.83], "O39": [4.81, 1.22, 4.17], "O40": [4.7, 9.15, 1.56], "O43": [0.48, 0.93, 3.32], "O45": [5.79, 1.02, 6.62], "O46": [10.87, 9.91, 7.55], "O48": [3.75, 11.23, 6.17], "O49": [3.48, 2.44, 10.87], "O53": [12.02, 10.98, 5.49], "O54": [8.7, 10.0, 10.17], "O56": [11.18, 10.81, 10.18], "O58": [5.21, 0.17, 1.82], "O65": [4.66, 5.8, 9.71], "O67": [10.25, 9.22, 1.0], "O68": [8.33, 11.41, 7.79], "O69": [10.27, 2.0, 10.29], "Si74": [10.5, 0.92, 2.36], "Si76": [3.19, 11.04, 7.7], "Si79": [1.2, -0.19, 2.32], "Si80": [4.62, 5.13, 8.23], "Si81": [8.02, 1.19, 2.72], "Si84": [4.46, 1.13, 5.74], "Si85": [11.78, 11.15, 7.07], "Si98": [2.95, 2.6, 7.72], "Si100": [11.39, 0.86, 10.68], "Si108": [11.84, 9.96, 4.27], "Te110": [2.07, 2.3, 4.49]}}, {"charge": "0", "unpaired_electrons": 0, "carriers": "on or beside the defect", "lowest_of_the_charges_tried_at_fermi_levels": "above 0.70 eV and below 3.19 eV", "formation_energy_in_r2scan_ev": 7.12, "bonds_of_the_added_Te": "O at 1.88, N at 1.97, O at 2.00, N at 2.27 Å", "unpaired_electrons_tried_in_either_method": [0, 2], "starts": {"HSE06": 1, "r²SCAN": 35}, "largest_force_ev_per_angstrom": 0.016, "relaxed_positions_of_atoms_that_moved_over_0.15_angstrom": {"N3": [8.93, 11.44, 1.56], "N6": [9.29, 2.03, 2.89], "N10": [-0.05, 0.45, 1.39], "N11": [6.61, 2.09, 2.06], "N14": [4.17, 11.15, 10.82], "N15": [3.2, 1.2, 8.53], "N18": [7.31, 11.42, 3.8], "N20": [3.59, 2.73, 6.25], "O25": [3.79, 9.93, 8.39], "O27": [8.88, 8.53, 7.53], "O28": [2.63, 10.57, 1.52], "O29": [3.75, 3.9, 8.66], "O33": [4.16, 2.9, 2.15], "O35": [1.37, 10.37, 3.72], "O38": [1.7, 10.94, 7.24], "O39": [4.82, 1.7, 4.26], "O40": [4.95, 9.21, 1.49], "O42": [3.09, 4.73, 0.63], "O43": [1.79, 1.48, 2.79], "O45": [6.04, 1.16, 6.6], "O46": [11.08, 9.99, 7.75], "O48": [4.05, 11.45, 6.22], "O49": [3.47, 2.45, 10.95], "O53": [11.29, 11.21, 5.51], "O54": [8.69, 10.03, 10.15], "O56": [11.2, 10.83, 10.43], "O58": [4.58, 0.29, 2.09], "O65": [4.78, 5.98, 9.66], "O68": [8.38, 11.35, 7.77], "Si73": [5.09, 1.69, 2.68], "Si74": [10.1, 0.81, 2.07], "Si76": [3.24, 11.21, 7.61], "Si79": [1.35, 0.01, 2.33], "Si80": [4.67, 5.16, 8.26], "Si81": [7.77, 1.02, 2.63], "Si84": [4.65, 1.46, 5.84], "Si86": [5.89, 5.71, 10.82], "Si98": [3.01, 2.75, 7.82], "Si100": [11.41, 0.93, 10.81], "Si109": [4.22, 10.62, 1.2], "Te110": [2.08, 2.17, 4.65]}}, {"charge": "−1", "unpaired_electrons": 1, "carriers": "on or beside the defect", "lowest_of_the_charges_tried_at_fermi_levels": "above 3.19 eV", "formation_energy_in_r2scan_ev": 9.66, "correction_included_in_hse06_ev": 0.12, "bonds_of_the_added_Te": "O at 1.95, N at 1.97, O at 2.35, N at 2.48 Å", "atoms_with_most_spin": [{"atom": "Te110", "spin": 0.56}, {"atom": "N20", "spin": 0.16, "from_the_added_atom_angstrom": 2.5, "bonds": "Si at 1.66, Si at 1.67, Te at 2.48 Å"}], "unpaired_electrons_tried_in_either_method": [1], "starts": {"HSE06": 2, "r²SCAN": 32}, "largest_force_ev_per_angstrom": 0.018, "relaxed_positions_of_atoms_that_moved_over_0.15_angstrom": {"N3": [9.18, 11.59, 1.71], "N4": [0.43, 2.81, 5.3], "N10": [0.0, 0.27, 1.22], "N15": [3.28, 1.14, 8.49], "N20": [3.48, 2.56, 6.07], "O21": [8.37, 3.46, 8.95], "O23": [11.03, 1.31, 7.12], "O28": [2.95, 11.24, 1.89], "O29": [3.64, 3.87, 8.45], "O30": [2.66, 4.25, 4.0], "O33": [4.19, 2.59, 2.11], "O35": [1.43, 9.7, 3.27], "O38": [1.62, 10.76, 7.89], "O39": [4.69, 1.18, 4.13], "O43": [0.46, 0.77, 3.41], "O44": [1.79, 7.64, 6.48], "O45": [5.76, 1.0, 6.57], "O46": [10.86, 9.93, 7.57], "O48": [3.7, 11.27, 6.18], "O49": [3.5, 2.44, 10.89], "O53": [12.1, 10.88, 5.5], "O54": [8.71, 10.02, 10.14], "O56": [11.2, 10.81, 10.22], "O57": [6.11, 4.66, 7.89], "O59": [1.38, 2.78, 7.89], "O64": [2.97, 6.68, 4.48], "O65": [4.67, 5.84, 9.69], "O66": [4.31, 8.37, 5.92], "O68": [8.31, 11.45, 7.79], "O69": [10.27, 2.0, 10.25], "Si73": [5.29, 1.49, 2.68], "Si74": [10.48, 0.9, 2.36], "Si75": [3.28, 7.15, 6.01], "Si76": [3.17, 11.1, 7.7], "Si79": [1.2, -0.24, 2.33], "Si80": [4.58, 5.14, 8.21], "Si84": [4.39, 1.21, 5.71], "Si85": [11.79, 11.14, 7.05], "Si97": [0.1, 2.52, 6.98], "Si100": [11.39, 0.88, 10.69], "Si103": [1.85, 5.63, 3.91], "Si108": [11.84, 9.94, 4.25], "Te110": [1.95, 2.44, 4.11]}}], "notes_on_the_results": {"warnings": ["HSE06 often shares a hole between two O in silica, as at five of our six sites of Al there, where spin resonance finds it on one."]}}